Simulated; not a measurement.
{"formula": "SrCa7Mn6Ti2O22", "space_group": "P1", "property": "magnetic ground state among collinear orders", "method": {"name": "r²SCAN+U (U = 1.7 eV on Mn and 1.4 eV on Ti)", "program": "dft", "known_error": "On oxides and halides with a U in our tests, it told rightly whether a magnet has a net moment or is an antiferromagnet in 158 of 184, missed measured ordered moments by 0.3 μB on average, and gave an order to 10 of 11 that really have none. Its competing phases and elements may have used any of our builds. Put on one zero, their energies agreed within 0.13 meV per atom in nine of ten, but about one magnetic run in fifty ended in another state."}, "notes": ["The moments are spins alone, and a site's is that within a sphere whose radius is about 0.4 of its atom's shortest bond.", "A label such as Mn1 counts that element's sites, in the structure's order.", "The polarisation is averaged over about 0.1 eV."], "caution": "Some of these results are doubtful; see the notes after them.", "structure": {"cell": {"a": 7.67, "b": 7.564, "c": 7.545, "alpha": 90.22, "beta": 90.22, "gamma": 90.34}, "sites": [["Sr", "1a", -0.0038, 0.0036, 0.0122], ["Ca", "1a", -0.0026, 0.4843, 0.9875], ["Ca", "1a", 0.5109, -0.0203, 1.0067], ["Ca", "1a", 0.5162, 0.4659, 1.0069], ["Ca", "1a", 0.4704, 0.0331, 0.4951], ["Ca", "1a", 0.4741, 0.5076, 0.4968], ["Ca", "1a", 0.9523, 0.015, 0.5098], ["Ca", "1a", 0.9673, 0.4998, 0.4898], ["Mn", "1a", 0.2281, 0.2504, 0.7441], ["Mn", "1a", 0.2415, 0.2524, 0.2477], ["Mn", "1a", 0.7292, 0.2488, 0.2515], ["Mn", "1a", 0.7298, 0.7413, 0.7511], ["Mn", "1a", 0.7425, 0.7435, 0.2507], ["Mn", "1a", 0.7364, 0.2474, 0.7463], ["Ti", "1a", 0.235, 0.7467, 0.2514], ["Ti", "1a", 0.2603, 0.743, 0.7579], ["O", "1a", 0.1936, 0.2073, 0.4926], ["O", "1a", 0.2749, 0.7751, 0.5027], ["O", "1a", 0.1851, 0.5042, 0.7093], ["O", "1a", 0.1888, 0.4965, 0.2763], ["O", "1a", 0.172, 0.7286, 0.9924], ["O", "1a", 0.2441, 0.2919, -0.0047], ["O", "1a", 0.2697, 0.0023, 0.2128], ["O", "1a", 0.2577, 0.9983, 0.7781], ["O", "1a", 0.4793, 0.7005, 0.8053], ["O", "1a", 0.4882, 0.7085, 0.2143], ["O", "1a", 0.4818, 0.282, 0.7144], ["O", "1a", 0.4865, 0.294, 0.2848], ["O", "1a", 0.7688, 0.7818, 0.9998], ["O", "1a", 0.7087, 0.991, 0.7112], ["O", "1a", 0.7107, 0.2149, 0.0001], ["O", "1a", 0.7063, -0.0048, 0.283], ["O", "1a", 0.7817, 0.2676, 0.4946], ["O", "1a", 0.7199, 0.6982, 0.5011], ["O", "1a", 0.7903, 0.4932, 0.2127], ["O", "1a", 0.7771, 0.4969, 0.7808], ["O", "1a", 0.9836, 0.7888, 0.2962], ["O", "1a", 0.983, 0.2146, 0.7722]], "relaxed_in": "r²SCAN+U (U = 1.7 eV on Mn and 1.4 eV on Ti)", "starting_structure": "a calculated one from the Materials Project"}, "values": {"magnetic_order": "ferrimagnetic", "kind_of_order_is_decided_in_this_method": true, "net_moment_μB_per_formula_unit": 14.0, "magnetisation_T": 0.37, "site_moments_μB": {"Mn1": 2.85, "Mn2": -3.07, "Mn3": 3.14, "Mn4": 3.27, "Mn5": 2.82, "Mn6": 3.05, "Ti2": 0.03, "O9": 0.04}, "spin_polarisation_at_fermi_level_percent": 100, "whole_band_gap_of_the_insulating_spin_eV": 1.55, "list_of_orders": [{"order": "the ground state's order (spins opposed in all of the Mn2–Mn3 pairs at 3.68 Å, none of the Mn4–Mn6 pairs at 3.74 Å, none of the Mn3–Mn5 pairs at 3.74 Å, none of the Mn1–Mn6 pairs at 3.75 Å, all of the Mn1–Mn2 pairs at 3.77 Å and all at 3.85 Å)", "energy_meV_per_magnetic_atom": -5.6}, {"order": "parallel spins", "energy_meV_per_magnetic_atom": 0}, {"order": "spins opposed in all of the Mn2–Mn3 pairs at 3.68 Å, none of the Mn4–Mn6 pairs at 3.74 Å, all of the Mn3–Mn5 pairs at 3.74 Å, none of the Mn1–Mn6 pairs at 3.75 Å, none of the Mn1–Mn2 pairs at 3.77 Å and none at 3.85 Å", "energy_meV_per_magnetic_atom": 3.2}, {"order": "spins opposed in all of the Mn2–Mn3 pairs at 3.68 Å, all of the Mn4–Mn6 pairs at 3.74 Å, all of the Mn3–Mn5 pairs at 3.74 Å, all of the Mn1–Mn6 pairs at 3.75 Å, all of the Mn1–Mn2 pairs at 3.77 Å and all at 3.85 Å", "energy_meV_per_magnetic_atom": 92}]}, "ground_state": {"method": "r²SCAN+U", "program": "dft", "energy_above_hull_meV_per_atom": 82}, "notes_on_the_results": {"notes": ["By their coarse meshes of k-points, the list's energies can be several meV off.", "The crystal's relaxation moved far from the starting structure.", "Spins are opposed in all of the Mn2–Mn3 pairs at 3.74 Å and in none of the Mn3–Mn5 pairs at 3.74 Å. The pairs that O bridges at over 140° are Mn–O–Mn at 3.74 Å (150 to 156°), 2/5 opposed; Mn–O–Mn at 3.77 Å (157 to 160°) and 3.90 Å (160°), all parallel; and Mn–O–Mn at 3.82 Å (160 to 162°), 1/4 opposed.", "This is the lowest state found from 52 collinear starts. The list's distances and energies, per Mn, are from rougher runs with fewer k-points, on the structure relaxed from parallel spins. With the two compared states relaxed and with the full k-points, this state lies 18.7 meV per Mn below parallel spins. The list leaves out further states, from +3.9 up.", "This order ends lower than in the list, after a relaxation that shifts atoms by up to 0.08 Å.", "The electrons with a U may settle in several states, and this is the lowest that a search found in this cell.", "It is a half-metal, with its gap in the minority spin.", "The crystal comes out as a metal with its U, which suits insulators: a U favours moments, and an order of charges or orbitals that would open a gap can be missed."]}}